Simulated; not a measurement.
{"formula": "TlInZrCl6", "space_group": "P-31c", "property": "electric field gradients and quadrupole couplings", "method": {"name": "r²SCAN+rVV10", "program": "dft", "known_error": "In our tests on 74 crystals, 83 quadrupole couplings of various elements lay typically 10% from the measured ones, and within 25% four times in five, though small ones can be far off."}, "notes": ["The gradients are for atoms at rest. Vzz is the tensor's principal value of largest size. A coupling is the size of eQVzz/h, for the isotope's tabulated quadrupole moment Q (Stone, IAEA, INDC(NDS)-0833, 2021).", "Spin–orbit coupling is left out, which can move the gradients at and beside Tl and In. In our tests it moved some heavy elements' by next to nothing, and Bi's in Bi₂Se₃ by over half.", "We haven't compared a gradient at Tl with measurement, so the known error doesn't cover it.", "The remaining notes are on the crystal's structure and ground state.", "The gap of a halide in r²SCAN+rVV10 is typically 25 to 35% too narrow, by our tests."], "caution": "Some of these results are doubtful; see the notes after them.", "values": {"sites": {"Tl": {"Vzz_1e21_V_per_m2": 5.71, "asymmetry": 0.0}, "In": {"Vzz_1e21_V_per_m2": 2.45, "asymmetry": 0.0, "isotope": "115In", "quadrupole_coupling_size_MHz": 45.8, "highest_NQR_line_MHz": 7.63}, "Zr": {"Vzz_1e21_V_per_m2": 0.87, "asymmetry": 0.0, "isotope": "91Zr", "quadrupole_coupling_size_MHz": 3.69, "highest_NQR_line_MHz": 1.11}, "Cl": {"Vzz_1e21_V_per_m2": 5.14, "asymmetry": 0.89, "Vzz_axis": "towards a neighbouring Zr", "isotope": "35Cl", "quadrupole_coupling_size_MHz": 10.2, "highest_NQR_line_MHz": 5.71}}}, "structure": {"cell": {"a": 7.562, "c": 11.397}, "sites": [["Tl", "2b", 0, 0, 0], ["In", "2c", "1/3", "2/3", 0.25], ["Zr", "2d", "2/3", "1/3", 0.25], ["Cl", "12i", 0.0629, 0.3991, 0.6261]], "relaxed_in": "r²SCAN+rVV10", "starting_structure": "a calculated one from the Alexandria database"}, "ground_state": {"method": "r²SCAN+rVV10", "program": "dft", "energy_above_hull_meV_per_atom": 58, "magnetic_order": "none"}, "notes_on_the_results": {"notes": ["By Löwdin's projections, Cl's p orbital along the axis of Vzz holds 1.74 electrons, and the two across it 1.84 each on average. These counts move charge from anions to cations, so they compare only between sites with like neighbours, and to about 0.03 electron. In our tests an imbalance of under 0.2 electron followed the gradient poorly.", "Where the asymmetry is near 1, Vzz's sign and axis say little."]}, "run_times": {"this_property": ["r²SCAN+rVV10 single point with electric field gradients (18 atoms, 81 k-points): 10 s on 16 vCPUs (Intel Xeon).", "r²SCAN+rVV10 single point (18 atoms, 81 k-points): 17 s on 16 vCPUs (Intel Xeon).", "Together these used 7.2 vCPU-minutes."]}}